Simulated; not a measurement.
{"formula": "Cu6Sn5", "space_group": "C2/c", "property": "relaxed structure and ground state", "method": {"name": "OFR2", "program": "VASP 6.6.1", "in_general": "The crystal is relaxed with density functional theory in VASP, a plane-wave PAW code, using OFR2, a meta-GGA functional that takes the density's Laplacian in place of the orbitals' kinetic energy, with spin. DFT starts from a learned potential's guess (PET-MAD or PET-OMat) where that lies near the starting structure, and from the starting structure too where the guess goes far. A few collinear magnetic orders are tried wherever a moment survives, and the relaxation keeps the starting symmetry unless such an order lowers it. All this is at 0 K, for perfectly ordered crystals, without zero-point energy, spin–orbit coupling, a Hubbard U or long-range dispersion forces. VASP gives the energies, forces and stresses, and our own optimiser moves the atoms and the cell, with the stress corrected for the finite cutoff. In our tests 14 of 17 magnets with up to four atoms gave a result, for 4 to 38 core-hours each, and most larger ones hadn't after three hours on 16 CPUs. Its stress missed its energy's slope by enough to move the volumes of elemental H, Mn and Fe by 4 to 5%, and its forces on Zr were noisy by up to 0.08 eV/Å. Two elements that it doesn't take here converged in it to energies that seem too low by over 0.1 eV per atom, and a compound could do the same.", "caveats": ["In our tests this functional took one or more elements, which it isn't run on, to energies that seem too low by over 0.1 eV per atom. A compound could do the same."]}, "structure": {"cell": {"a": 10.969, "b": 7.245, "c": 9.743, "beta": 98.45}, "sites": [["Cu", "4a", 0, 0, 0], ["Cu", "4e", 0, 0.1614, 0.25], ["Cu", "8f", 0.1016, 0.4745, 0.2043], ["Cu", "8f", 0.1935, 0.0048, 0.8911], ["Sn", "4e", 0, 0.8007, 0.25], ["Sn", "8f", 0.1086, 0.3371, 0.471], ["Sn", "8f", 0.2133, 0.156, 0.143]], "relaxed_in": "OFR2", "starting_structure": "a measured one from the Crystallography Open Database", "before_relaxation": {"space_group": "C2/c", "cell": {"a": 11.036, "b": 7.288, "c": 9.841, "beta": 98.81}, "sites": [["Cu", "4a", 0, 0, 0], ["Cu", "4e", 0, 0.1667, 0.25], ["Cu", "8f", 0.1, 0.4862, 0.2], ["Cu", "8f", 0.1959, 0.0069, 0.8917], ["Sn", "4e", 0, 0.8057, 0.25], ["Sn", "8f", 0.1083, 0.3472, 0.4666], ["Sn", "8f", 0.2116, 0.1667, 0.1442]]}}, "values": {"volume_Å3_per_atom": 17.41, "density_g_per_cm3": 8.45, "formation_energy_eV_per_atom": -0.014, "band_gap_eV": 0.0, "magnetic_order": "none"}, "measured": ["Measured at an unlisted temperature: a = 11.036 Å, b = 7.288 Å, c = 9.841 Å and β = 98.81° (Larsson et al., Acta Crystallographica B, 1994; COD 2101211). The relaxed volume is 2.1% smaller. In the measured cell, the relaxed fractional coordinates put every atom within 0.10 Å of its measured place."], "notes_on_the_results": {"notes": ["Relaxed Cu₆Sn₅: space group C2/c, 22 atoms in the primitive cell, 17.41 Å³ per atom, 8.45 g/cm³", "Neighbours: Cu1 has 4 Cu (2 at 2.51 and 2 at 2.70 Å) and 6 Sn (2 at 2.75, 2 at 2.78 and 2 at 2.83 Å). Cu2 has 6 Cu (2 at 2.59, 2 at 2.64 and 2 at 2.70 Å) and 5 Sn (1 at 2.61, 2 at 2.63 and 2 at 2.70 Å). Cu3 and Cu4 have 3 Cu at 2.51 to 2.64 Å and 6 Sn at 2.66 to 2.84 Å. Sn1 has 7 Cu at 2.61 to 2.83 Å and 4 Sn (2 at 3.28 and 2 at 3.33 Å). Sn2 and Sn3 have 7 Cu at 2.63 to 2.84 Å and 3 Sn at 3.28 to 3.33 Å.", "Formation energy: −0.014 eV per atom, from fcc Cu (space group Fm-3m) and grey Sn (space group Fd-3m).", "Magnetism: no moments. No lower state came from starting with parallel spins.", "Band gap (OFR2): none, so it is a metal. The density of states at the Fermi level, averaged over about 0.1 eV, is 0.32 per eV per atom."]}, "run_times": {"this_calculation": ["The learned potential PET-MAD, first guess at the structure, which DFT may not use (22 atoms): 21 s on 4 vCPUs (Intel Xeon).", "VASP, OFR2 single point, 4 runs (22 atoms): from 7.3 min (18 k-points, spin-polarised, light settings) to 17 min (72 k-points, spin-polarised, light settings) on 16 vCPUs, summing to 49 min.", "The learned potential PET-OMat, finite-difference Hessian to precondition DFT's relaxation, 2 runs (22 atoms): 9 to 10 s each on 4 vCPUs (AMD EPYC).", "VASP, OFR2 relaxation, 2 runs (22 atoms, 4 steps): 21 min (48 k-points) and 22 min (128 k-points) on 32 vCPUs.", "VASP, OFR2 single point with band energies (22 atoms, 120 k-points, bands at 103 k-points): 19 min on 32 vCPUs (AMD EPYC).", "Together these used 46 vCPU-hours."]}}